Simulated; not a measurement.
{"formula": "Pb2ZrTiO6", "space_group": "R3m", "property": "a dopant's or impurity's charge states, levels and formation energy", "of": {"defect": "Y on Zr's site"}, "series": ["Guests on Zr's site in Pb2ZrTiO6 (R3m)", "Y on Zr's site in different crystals"], "results": {"r²SCAN": {"method": {"name": "r²SCAN supercell at one k-point, searched from several starting structures in PBEsol, corrected for its size, and set against HSE06's band edges", "program": "VASP 6.6.1 for the supercells and the alignment of the band edges, and our DFT code for the host's permittivities, gap in HSE06 and competing phases, with our own scripts for the search, the relaxations and the size correction", "known_error": "As it's run here, 23 levels of single acceptors were 0.20 eV from measured ones on average, or 48% of their mean depth, and mostly too deep. It gave no value for 1 more, which may be the harder ones. The tests of the method as it's run here weren't blind: the calculation, and our rules for which values count, were refined after results on those cases had been seen, though nothing was fitted to them. With earlier builds and no larger supercell, a blind test missed our pass mark on 15 acceptors, whose depths were 0.20 eV from measured ones on average (75% of the mean depth), and mostly too large. Formation energies were checked only for 8 interstitial 3d metals in Si, and were 0.43 eV (16%) from measured ones on average, and mostly too low.", "formation_energies": "They are VASP's, and aren't shifted to our DFT code's, since no repeat in that code gave one. Only one of the host's elements is set by our DFT code's formation energy of the host. VASP's PAW files here are lighter, and on 247 binary compounds such files' formation energies differed from our DFT code's by 2% on average, but by up to 0.6 eV an ion in oxides."}, "values": {"stable_charges": null, "transition_levels": null, "formation_energy_with_fermi_level_at_valence_band_top_eV": null, "formation_energy_with_fermi_level_in_mid_gap_eV": null}}, "HSE06": {"method": {"name": "HSE06 supercell at one k-point, with the atoms relaxed from where r²SCAN left them after a search in PBEsol, and also from where the other hybrid did, and corrected for its size", "program": "Our DFT code, after the semilocal runs in VASP 6.6.1, with our own scripts for the search, the relaxations and the size correction", "known_error": "As it's run here, 22 levels of single acceptors were 0.12 eV from measured ones on average, or 29% of their mean depth. It gave no value for 2 more, which may be the harder ones. The tests of the method as it's run here weren't blind: the calculation, and our rules for which values count, were refined after results on those cases had been seen, though nothing was fitted to them."}, "values": {"stable_charges": null, "transition_levels": null}}, "DD-RSH-CAM": {"method": {"name": "DD-RSH-CAM supercell at one k-point, with the atoms relaxed from where r²SCAN left them after a search in PBEsol, and corrected for its size", "program": "Our DFT code, after the semilocal runs in VASP 6.6.1, with our own scripts for the search, the relaxations and the size correction", "known_error": "As it's run here, 20 levels of single acceptors were 0.53 eV from measured ones on average, or 122% of their mean depth, and mostly too deep. We count that as a miss. It gave no value for 4 more, which may be the harder ones. The tests of the method as it's run here weren't blind: the calculation, and our rules for which values count, were refined after results on those cases had been seen, though nothing was fitted to them."}, "values": {"stable_charges": null, "transition_levels": null}}}, "agreement": "No functional gave this defect settled charges or levels, so there are none to compare.", "explaining_quantities": {"about": "These are for the first supercell, and the charges that came out stable, except those whose energy is only an estimate. Each functional relaxes from the last one's structure, and stops once it's predicted to gain under 8 meV more (16 in r²SCAN, after its first step), so distances may be a few hundredths of an Å off its own minimum, or still the last one's. One k-point can split bonds that should be equal, by as much as 6% for a soft centre in a narrow gap, and so a splitting of that size doesn't show a real distortion. A guest's move off its site may be false too. Orbitals are Kohn–Sham ones at the supercell's one k-point, which misses the band edges, and count from that functional's own valence-band top with no correction for the cell's charge, so they aren't transition levels. The nearest atoms needn't all be bonded.", "host_band_edges_on_r²SCAN's_structure_with_the_mean_potentials_aligned": {"r²SCAN": {"valence_band_top_eV": 0.0, "conduction_band_bottom_eV": 2.99}, "HSE06": {"valence_band_top_eV": -0.43, "conduction_band_bottom_eV": 3.45}}, "r²SCAN": {"moments_and_shares": "within VASP's atomic spheres", "nearest_atoms_of_the_replaced_atom_Å": {"O": [2.02, 2.02, 2.02, 2.19, 2.19, 2.2]}, "by_charge": {"+1": {"is_settled": false, "nearest_atoms_Å": {"O": [2.11, 2.13, 2.23, 2.24, 2.24, 2.33]}, "guest_off_its_site_Å": 0.29, "largest_move_of_a_host_atom_Å": 1.54, "the_cell's_moment_μB": 0, "highest_filled_orbital": {"eV": -0.06, "percent_on_the_guest": 0}, "lowest_empty_orbital": {"eV": 3.07, "percent_on_the_guest": 1}}, "-1": {"is_settled": false, "nearest_atoms_Å": {"O": [2.13, 2.18, 2.19, 2.21, 2.26, 2.34]}, "guest_off_its_site_Å": 0.16, "largest_move_of_a_host_atom_Å": 0.31, "the_cell's_moment_μB": 0, "highest_filled_orbital": {"eV": -0.26, "percent_on_the_guest": 1}, "lowest_empty_orbital": {"eV": 3.12, "percent_on_the_guest": 0}}}}, "HSE06": {"moments_and_shares": "Hirshfeld's and Voronoi's, in our DFT code", "nearest_atoms_of_the_replaced_atom_Å": {"O": [2.01, 2.01, 2.01, 2.21, 2.21, 2.22]}, "by_charge": {"+3": {"is_settled": false, "nearest_atoms_Å": {"O": [2.17, 2.17, 2.19, 2.26, 2.26, 2.31]}, "guest_off_its_site_Å": 0.16, "largest_move_of_a_host_atom_Å": 1.93, "the_cell's_moment_μB": 0, "highest_filled_orbital": {"eV": -0.28, "percent_on_the_guest": 0}, "lowest_empty_orbital": {"eV": 2.3, "percent_on_the_guest": 1}}, "-1": {"is_settled": false, "nearest_atoms_Å": {"O": [2.13, 2.18, 2.18, 2.23, 2.28, 2.36]}, "guest_off_its_site_Å": 0.15, "largest_move_of_a_host_atom_Å": 0.32, "the_cell's_moment_μB": 0, "highest_filled_orbital": {"eV": -0.28, "percent_on_the_guest": 0}, "lowest_empty_orbital": {"eV": 4.12, "percent_on_the_guest": 0}}}}, "DD-RSH-CAM": {"moments_and_shares": "Hirshfeld's and Voronoi's, in our DFT code", "nearest_atoms_of_the_replaced_atom_Å": {"O": [2.0, 2.0, 2.01, 2.22, 2.22, 2.23]}, "by_charge": {"+3": {"is_settled": false, "nearest_atoms_Å": {"O": [2.16, 2.18, 2.19, 2.26, 2.28, 2.32]}, "guest_off_its_site_Å": 0.19, "largest_move_of_a_host_atom_Å": 1.95, "the_cell's_moment_μB": 0, "highest_filled_orbital": {"eV": -0.28, "percent_on_the_guest": 0}, "lowest_empty_orbital": {"eV": 2.94, "percent_on_the_guest": 1}}, "-1": {"is_settled": false, "nearest_atoms_Å": {"O": [2.13, 2.17, 2.18, 2.23, 2.28, 2.37]}, "guest_off_its_site_Å": 0.15, "largest_move_of_a_host_atom_Å": 0.33, "the_cell's_moment_μB": 0, "highest_filled_orbital": {"eV": -0.28, "percent_on_the_guest": 0}, "lowest_empty_orbital": {"eV": 4.78, "percent_on_the_guest": 1}}}}}, "structure": {"host": {"relaxed_in": "r²SCAN", "relaxed_by": "our DFT code", "cell": {"a": 5.734, "c": 14.243}, "sites": [["Pb", "3a", 0, 0, 0], ["Pb", "3a", 0, 0, 0.4975], ["Zr", "3a", 0, 0, 0.7297], ["Ti", "3a", 0, 0, 0.2297], ["O", "9b", 0.1667, 0.8333, 0.2936], ["O", "9b", 0.1768, 0.8232, 0.7988]], "starting_structure": "a calculated one from the Materials Project"}, "defect_in_r²SCAN": {"supercell_vectors_Å": [[5.734, -6.621, -4.748], [-2.867, 8.276, -4.748], [5.734, 6.621, 4.748]], "the_16_nearest_atoms_from_the_guest_by_charge_Å": {"+1, not settled": [["O", -1.27, -0.93, 1.41], ["O", -1.16, 1.07, -1.44], ["O", 0.48, -1.69, -1.38], ["O", 0.42, 1.83, 1.22], ["O", 2.24, 0.08, -0.07], ["O", 1.77, 0.91, -1.21], ["Pb", 0.43, 3.28, -0.87], ["Pb", 0.49, 0.03, -3.44], ["Pb", -2.94, -1.7, -0.9], ["Pb", -2.93, 1.57, 1.42], ["Pb", 0.33, -3.46, 1.35], ["Pb", 3.01, -1.87, -1.23], ["Pb", 0.35, -0.09, 3.74], ["Pb", 3.02, 1.83, 1.45], ["Ti", -2.63, 1.68, -2.34], ["Ti", -2.58, -1.65, 2.49]], "-1, not settled": [["O", -1.5, -0.99, 1.16], ["O", 0.34, 1.87, 1.08], ["O", 1.75, -0.8, 1.04], ["O", -1.27, 0.94, -1.54], ["O", 0.3, -1.7, -1.47], ["O", 1.66, 0.8, -1.44], ["Pb", 0.3, 0.11, -3.32], ["Pb", 2.78, -1.62, -0.96], ["Pb", 2.75, 1.53, 1.39], ["Pb", 0.28, 3.36, -0.91], ["Pb", -2.94, -1.72, -0.9], ["Pb", 0.28, -3.4, 1.4], ["Pb", -2.99, 1.69, 1.4], ["Pb", 0.23, -0.04, 3.85], ["Ti", -2.7, -1.66, 2.4], ["Ti", -2.73, 1.67, -2.39]]}}}, "notes": {"on all the methods": ["Charges from +3 to −1 were calculated, in a supercell of 60 atoms whose images lie 10.0 Å apart. There, at one mean-value k-point, away from Γ, VASP relaxed 27 defect structures with PBEsol, and then, with r²SCAN, the best at each charge that the defect held. A relaxation stops, often at its first step in the second functional, once it is predicted to gain under 4 meV more in the first or 8 meV in the second (16 after its first step), and that gain is counted. One that runs out of steps may have up to 50 meV left. The size correction (after Kumagai and Oba) uses a static permittivity of 30 to 177 by axis.", "At a charge of +3 and +1 at least one starting structure didn't settle, or moved atoms too far out for this cell, and is left out.", "Only the nearest neighbours are listed, so longer bonds may be left out.", "Every value leaves out spin–orbit coupling, which in r²SCAN narrows the host's gap by 0.03 eV (1%).", "The host was relaxed with its symmetry kept. On a coarser k-mesh that both codes took, VASP's gap with the supercell's PAW files differs from our DFT code's in HSE06 by −0.056 eV (−1.4%), and in DD-RSH-CAM by +0.013 eV (+0.3%). The conduction-band bottom is set by our DFT code's gap, so depths below it from VASP's cells would change by as much against VASP's own.", "DD-RSH-CAM's share of exact exchange comes from the electronic permittivity in r²SCAN, and wasn't made self-consistent. Fitted to the screening in the random-phase approximation on r²SCAN's bands, its inverse range is 1.40 Å⁻¹.", "The search can miss a lower structure. In the quickest 59 settled defects of a random sample, twelve further random starting structures at each charge that they held lowered the least energy at some Fermi level by over 0.1 eV in 8, in r²SCAN's first supercell, and by up to 1.3 eV (26% of that gap). This record's search had no such random structures.", "To scale any error here, 0.1 eV is 2.6% of this crystal's gap in HSE06. The tests and other runs of ours that the methods' notes cite mostly used earlier builds of the programs."], "on r²SCAN": ["The band edges are HSE06's, by our DFT code, 3.9 eV apart, with the top placed by VASP. Aligned by the mean electrostatic potential, HSE06's valence-band top lies 0.43 eV below r²SCAN's, and its conduction-band bottom 0.46 eV above r²SCAN's, whose gap is 2.99 eV with the supercell's settings. Unless it is said below, a deep level stays put while those edges move, so its depth changes by that edge's shift.", "The defect's levels aren't settled, since at a charge of +3 and +1 a rearrangement reached the far half of the cell. Started from the same rearrangement, the perfect supercell gains nothing that matters in PBEsol, so the rearrangement is the defect's own, and reaches too far for this cell.", "The study goes on without counting those runs of the defect, so none of the numbers below is settled. As the Fermi level rises through the gap, the defect's charge goes from +1 to −1. (+1/−1) lies 0.25 eV above the valence-band top and 3.63 eV below the conduction-band bottom. It takes more than one electron at once, but there the charge 0 lies 0.04 eV higher with its hole self-trapped (and its self-interaction taken out), so near that a negative U isn't shown. A missing state could only deepen the acceptor level.", "At a charge of −1, it has 6 O at 2.13 to 2.34 Å, where Zr had 6 O at 2.01 to 2.21 Å. At a charge of +1, it has 6 O at 2.11 to 2.33 Å, where Zr had 6 O at 2.01 to 2.21 Å, and lies 0.3 Å off the site, and one O atom has moved 1.5 Å off its site, and two O have formed a bond of 1.49 Å.", "Formation energy, not settled: 0.23 eV with the Fermi level in mid-gap (1.67 eV at the valence-band top and −1.71 eV at the conduction-band bottom), under the conditions of growth that favour the defect most, with chemical potentials, counted from the elements at 0 K, of −8.31 eV for Y and −9.04 eV for Zr, in equilibrium with O₂ gas at 1000 K and 1 bar, solid ZrO₂ from the Materials Project and solid Y₂Zr₄O₁₁ from our own calculations. Where the energy is below zero, the defect would form until it had moved the Fermi level. These energies put the crystal 31 meV per atom above its competing phases of other formulas, so it is taken as level with them, which narrows the chemical potentials' range or fixes them.", "At a charge of 0 the defect can capture an electron from the conduction-band bottom, which frees 3.68 eV. Its luminescence isn't settled, since its levels aren't, so these numbers are only for information. The atoms then move, by 4.8 amu^½ Å in mass-weighted distance, and give 1.09 eV to phonons, so the emission peaks at 2.59 eV. Of that relaxation, 0.28 eV is the correction for the cell's size, mostly for the ions' polarisation beyond it. The motion and its forces are only those within the cell. By the forces that set off that motion, the phonons' mean energy is 58 meV, and so the Huang–Rhys factor is 19. That makes the band 0.59 eV wide at half its height in the cold, and 0.66 eV at 300 K. The two states' parabolas cross 1.5 eV up, which is the classical barrier to capture without light. Any error in HSE06's gap passes into these energies. This capture is at the level (0/−1), 0.20 eV above the valence-band top and 3.68 eV below the conduction-band bottom. That isn't among the levels above, since the state at a charge of 0 misses being stable by 0.04 eV where it comes nearest. In that state the hole traps itself. It is shared by two O, which close from 2.63 to 2.28 Å and hold 40% and 38% of its orbital.", "These further numbers aren't settled. States at a charge of +3 and +1 aren't counted, since a rearrangement reached the far half of the cell. If they are counted, then by r²SCAN's own states, at +3, +2, +1 and −1, without the trapped one, (+3/−1) lies 0.79 eV above the valence-band top, and the uncounted state at a charge of +1 misses being stable by 0.26 eV.", "The chemical potentials rest on energies at 0 K in r²SCAN, by our DFT code, of the elements, the host and any competing phases, each relaxed within its symmetry and searched for lower magnetic states in small cells. Those phases were picked from lists of known and predicted crystals by earlier calculations and learned potentials' estimates, so one may have been missed. Unmeasured cells that seem to be only the host with a little of the guest weren't counted.", "The potentials depend on a compound of which our lists have no measured structure. If it isn't really so stable, the defect would usually cost less.", "This Y has no valence electron left to give once the defect's charge is −1, so at +1 the further holes are on the host's atoms."], "on HSE06": ["The defect's levels aren't settled, since at a charge of +3 and +1 a rearrangement reached the far half of the cell. Started from the same rearrangement, the perfect supercell gains nothing that matters in PBEsol, so the rearrangement is the defect's own, and reaches too far for this cell. The study goes on without counting those runs of the defect, so none of the numbers below is settled.", "Our DFT code then relaxed the perfect cell and eight of the defect's structures in HSE06, on the same lattice. The perfect cell's atoms moved by up to 0.04 Å, which gained 0.07 eV, and the defect's structures were given the same moves beforehand. The valence-band top and the gap of 3.92 eV are HSE06's by our DFT code for the crystal's own cell, whose atoms were relaxed likewise, but on a k-mesh and with its symmetry kept. That widened the gap by 0.04 eV.", "At each structure's end our DFT code searched for a lower electronic state, with the net spin free. The atoms were held in that search, so it can miss a state that is lower only once they have moved. For the states that count it found none more than 0.03 eV lower.", "At a charge of 0 the defect was also relaxed from the structure and spin that it has in DD-RSH-CAM, which gave no clearly lower state that it holds tightly.", "As the Fermi level rises through the gap, the defect's charge goes from +3 to −1. (+3/−1) lies 0.46 eV above the valence-band top and 3.45 eV below the conduction-band bottom. It takes more than one electron at once (negative U), and there the charge +2 lies 0.24 eV higher, +1 lies 0.28 eV higher and 0 lies 0.46 eV higher by a hydrogen-like estimate.", "Counting from the valence-band top, the study from r²SCAN's energies, in HSE06's gap of 3.88 eV on r²SCAN's structure, has (+1/−1) at 0.25 eV.", "At a charge of −1, it has 6 O at 2.13 to 2.36 Å, where Zr had 6 O at 2.00 to 2.23 Å. At a charge of +3, it has 6 O at 2.17 to 2.31 Å, where Zr had 6 O at 2.00 to 2.23 Å, and one O atom has moved 1.9 Å off its site, and two O have formed a bond of 1.43 Å.", "The defect's own relaxation in HSE06 gained 0.12 eV at +3, 0.27 eV at +2, 0.10 eV at +1, 0.06 eV at 0 and 0.05 eV at −1.", "These further numbers aren't settled. States at a charge of +3 and +1 aren't counted, since a rearrangement reached the far half of the cell before the hybrid's own relaxation. If they are counted, then by HSE06's own states, at +3, +2, +1, 0 and −1, (+3/−1) lies 0.71 eV above the valence-band top, and the uncounted state at a charge of +1 misses being stable by 0.37 eV.", "This Y has no valence electron left to give once the defect's charge is −1, so at +3 the further holes are on the host's atoms."], "on DD-RSH-CAM": ["The defect's levels aren't settled, since at a charge of +3 and +1 a rearrangement reached the far half of the cell. Started from the same rearrangement, the perfect supercell gains nothing that matters in PBEsol, so the rearrangement is the defect's own, and reaches too far for this cell. The study goes on without counting those runs of the defect, so none of the numbers below is settled.", "Our DFT code then relaxed the perfect cell and seven of the defect's structures in DD-RSH-CAM, on the same lattice. The perfect cell's atoms moved by up to 0.06 Å, which gained 0.17 eV, and the defect's structures were given the same moves beforehand. The valence-band top and the gap of 4.42 eV are DD-RSH-CAM's by our DFT code for the crystal's own cell, whose atoms were relaxed likewise, but on a k-mesh and with its symmetry kept. That widened the gap by 0.05 eV. DD-RSH-CAM's share of exact exchange falls from 100% at short range to 16% at long range, which is the inverse of the crystal's electronic permittivity, and is half way between at 0.3 Å. Where a band edge is made of d levels whose shell isn't full, DD-RSH-CAM's gap can be far too wide: by 1 to 3 eV in the monoxides from MnO to NiO (Liu et al., 2020, J. Phys.: Condens. Matter 32, 015502). In our tests it is 0.7 eV too wide in TiO₂, whose shell is empty, and in LiCoO₂, whose cobalt has no moment, it is 6.5 eV where HSE06 gives 4.2.", "At each structure's end our DFT code searched for a lower electronic state, with the net spin free. The atoms were held in that search, so it can miss a state that is lower only once they have moved. For the states that count it found none more than 0.03 eV lower.", "As the Fermi level rises through the gap, the defect's charge goes from +3 to −1. (+3/−1) lies 0.73 eV above the valence-band top and 3.69 eV below the conduction-band bottom. It takes more than one electron at once (negative U), and there the charge +2 lies 0.08 eV higher, +1 lies 0.27 eV higher and 0 lies 0.33 eV higher.", "Counting from the valence-band top, the study from r²SCAN's energies, in HSE06's gap of 3.9 eV, has (+1/−1) at 0.25 eV. That puts (+1/−1) 3.63 eV below HSE06's conduction-band bottom.", "At a charge of −1, it has 6 O at 2.13 to 2.37 Å, where Zr had 6 O at 1.99 to 2.24 Å. At a charge of +3, it has 6 O at 2.16 to 2.32 Å, where Zr had 6 O at 1.99 to 2.24 Å, and one O atom has moved 1.9 Å off its site, and two O have formed a bond of 1.41 Å.", "The defect's own relaxation in DD-RSH-CAM gained 0.28 eV at +3, 0.51 eV at +2, 0.22 eV at +1, 0.22 eV at 0 and 0.09 eV at −1.", "At a charge of 0 the defect can capture an electron from the conduction-band bottom, which frees 4.02 eV. Its luminescence isn't settled, since its levels aren't, so these numbers are only for information. The atoms then move, by 5.8 amu^½ Å in mass-weighted distance, and give 1.21 eV to phonons, so the emission peaks at 2.81 eV. Of that relaxation, 0.20 eV is the correction for the cell's size, mostly for the ions' polarisation beyond it. The motion and its forces are only those within the cell. By the forces that set off that motion, the phonons' mean energy is 50 meV, and so the Huang–Rhys factor is 24. That makes the band 0.58 eV wide at half its height in the cold, and 0.67 eV at 300 K. The two states' parabolas cross 1.6 eV up, which is the classical barrier to capture without light. Any error in DD-RSH-CAM's gap passes into these energies. This capture is at the level (0/−1), 0.39 eV above the valence-band top and 4.02 eV below the conduction-band bottom. That isn't among the levels above, since the state at a charge of 0 misses being stable by 0.33 eV where it comes nearest. In that state, with one unpaired electron and 75% of the atoms' spin on one O, it has 6 O at 2.15 to 2.35 Å, where Zr had 6 O at 1.99 to 2.24 Å.", "These further numbers aren't settled. States at a charge of +3 and +1 aren't counted, since a rearrangement reached the far half of the cell before the hybrid's own relaxation. If they are counted, then by DD-RSH-CAM's own states, at +3, +2, +1, 0 and −1, (+3/−1) lies 0.87 eV above the valence-band top, and the uncounted state at a charge of +1 misses being stable by 0.43 eV.", "This Y has no valence electron left to give once the defect's charge is −1, so at +3 the further holes are on the host's atoms."]}, "run_times": ["HSE06 single point, with a search for lower states, in our DFT code (60 atoms): 20 s on one H200.", "HSE06 relaxation, with a search for lower states, in our DFT code (60 atoms): 18 s on one H200.", "HSE06 band edges of the host in our DFT code (10 atoms): 26 s on 16 vCPUs (AMD EPYC).", "HSE06 relaxation of the host's own cell in our DFT code (10 atoms): 149 s on 8 vCPUs (Intel Xeon).", "HSE06 band edges of the host in our DFT code (10 atoms): 80 s on 8 vCPUs (Intel Xeon).", "HSE06 relaxation, with a search for lower states, in our DFT code, 8 runs (60 atoms): 344 to 2,169 s each on 8 vCPUs (AMD EPYC, Intel Xeon).", "DD-RSH-CAM single point, with a search for lower states, in our DFT code (60 atoms): 26 s on one H200.", "DD-RSH-CAM relaxation, with a search for lower states, in our DFT code (60 atoms): 20 s on one H100.", "DD-RSH-CAM band edges of the host in our DFT code (10 atoms): 46 s on 16 vCPUs (AMD EPYC).", "DD-RSH-CAM relaxation of the host's own cell in our DFT code (10 atoms): 126 s on 8 vCPUs (AMD EPYC).", "DD-RSH-CAM band edges of the host in our DFT code (10 atoms): 94 s on 8 vCPUs (AMD EPYC).", "DD-RSH-CAM relaxation, with a search for lower states, in our DFT code, 8 runs (60 atoms): 827 to 2,323 s each on 8 vCPUs (AMD EPYC, Intel Xeon).", "DD-RSH-CAM single point, with a search for lower states, in our DFT code (60 atoms): 295 s on 8 vCPUs (Intel Xeon)."]}